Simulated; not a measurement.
{"formula": "MgNi3", "space_group": "R-3m", "property": "magnetic moments under pressure", "method": {"name": "r²SCAN, from cells of slightly less and more volume with the shape and atoms relaxed, at 0 K", "program": "dft", "known_error": "In our tests of r²SCAN on three strongly magnetic metals, the net moment's fall with pressure was within 12% of the measured one in two of them, but three times too small in YFe₂, and in 29 crystals whose d ln m/d ln V was 1 or more, another meta-GGA found no magnetic order in half, and typically differed by a factor of two in the rest."}, "notes": ["The remaining notes are on the crystal's structure and ground state.", "r²SCAN can give a metal moments that are too large, or that the real one lacks, and can choose the wrong order."], "caution": "The crystal's structure or ground state is in some doubt; see the notes after the results.", "values": {"log_moment_slope_with_log_volume": 2.11, "hydrostatic_bulk_modulus_GPa": 145}, "structure": {"cell": {"a": 4.724, "c": 23.411}, "sites": [["Mg", "3a", 0, 0, 0], ["Mg", "6c", 0, 0, 0.142], ["Ni", "3b", 0, 0, 0.5], ["Ni", "6c", 0, 0, 0.3337], ["Ni", "18h", 0.1656, 0.8344, 0.2499]], "relaxed_in": "r²SCAN", "starting_structure": "a calculated one from the Open Quantum Materials Database"}, "ground_state": {"method": "r²SCAN", "program": "dft", "energy_above_hull_meV_per_atom": 43, "magnetic_order": "ferromagnetic"}, "notes_on_the_results": {"notes": ["With 2% less and more volume (steps of 0.02 in ln V), and the shape and atoms relaxed, in the same magnetic order, the pressure changes by +3.04 and −2.76 GPa, which is a bulk modulus of 145 GPa. Each 1% of volume changes a by 0.35% and c by 0.30%.", "The integral of the spin density's size, which is 0.42 μB per atom, changes by −4.05% when squeezed and by +4.38% when stretched, so d ln m/d ln V is 2.11. The net moment changes by −0.052 and +0.057 μB per formula unit.", "The remaining notes are on the crystal's structure and ground state.", "Learned potentials relaxed some other structures of this formula and put them higher, and DFT didn't calculate them, so one may still be lower."]}, "run_times": {"this_property": ["r²SCAN relaxation in a fixed cell, 5 runs (12 atoms, 784 k-points, spin-polarised): from 20 s to 49 s (both of those: 3 steps) on 16 vCPUs, summing to 2.6 min."]}}